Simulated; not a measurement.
{"step": "Ni(iPr-amd)* + H* → Ni* + HiPr-amd*", "abbreviations": {"HiPr-amd": "N,N'-diisopropylacetamidine, C8H18N2", "iPr-amd": "N,N'-diisopropylacetamidinate, C8H17N2"}, "face": "NiSi(010)", "about": "Part of a network of reactions for the thermal atomic layer deposition of NiSi on itself. The slab was cut from the crystal at rev-vdW-DF2's lattice (a = 5.156, b = 3.364, c = 5.600 Å), and is 6.7 Å thick, with its lowest 40% of atoms held and Ni and Si outermost. In rev-vdW-DF2 its surface energy is 16% above that of the lowest face that was tried, (111), at chemical potentials midway between those of the film's equilibria with its two neighbouring solids. In rev-vdW-DF2's tests of this slab with Cl, CO and an adatom, a finer k-mesh than the energies' moved an energy of adsorption by up to 0.01 eV (0.9%), a wider cell (where the site was the same) by 0.05 eV (3.9%), and more held layers by 0.03 eV (2.3%), where the percentages are of those energies' mean size. Large adsorbates in the wide cell also shift the top atoms sideways, by up to 0.5 Å, which those tests don't cover. ", "method": "Plane-wave PAW DFT in our DFT code. rev-vdW-DF2 made the structures and vibrations, from starts that learned potentials proposed, and r²SCAN+rVV10, optB88-vdW and RPBE are single points on those structures. optB88-vdW is close kin to rev-vdW-DF2, so their agreement shows little, and RPBE has no dispersion, so it binds large fragments too weakly. A star marks what is adsorbed. Each fragment is alone in its cell on a clean face, where a film that grows is crowded and rough. Energies are electronic, with no zero-point energy unless they say so. The slab is Ni60Si60, with its lowest 48 atoms held, in a cell of 1.73 nm² by 25 Å, with a dipole correction. Its k-mesh is 2×2 shifted for structures and 3×3 shifted for energies, which are extrapolated from a Gaussian smearing of 0.2 eV. Each energy had a search for lower electronic states. rev-vdW-DF2's also tested for a magnet, and the other methods have spin only where it found one. Wavenumbers are with the slab held still, so by the reduced mass the stretch of a bond to one of its atoms is too low, by up to about half where that atom is much the lighter. Reactants and products are each at their lowest found, and apart, from runs that aren't among those timed here. Atoms count as bonded within 1.22 times the sum of their covalent radii plus 0.1 Å, and hollows of different stacking aren't told apart.", "search": "The learned potential PET-MAD began 32 scans, and refined the lowest, which it also tried at 24 other places. Another learned potential climbed from 32 copies of the lowest tops. DFT tried 2 of the lowest paths, and a lower one may exist. Moves between sites and conformers are taken to be faster than the step. One calculator jumped between all these structures, which is the likely cause of any warning on its trajectory's energy.", "known_errors": ["Against 15 barriers of small molecules on Ru, Rh, Ir and NiAl, derived from measurements (three are those of functionals that match molecular beams, one of them RPBE), the mean absolute error was 0.41 eV (46% of the mean size) in rev-vdW-DF2, 0.50 (55%) in r²SCAN+rVV10, 0.35 (39%) in optB88-vdW and 0.16 (18%) in RPBE. On average rev-vdW-DF2 put the 7 from the gas 0.56 eV (77%) too low, the 5 splittings on the surface 0.29 eV (31%) too low and the 3 recombinations 0.28 eV (22%) too high. In rev-vdW-DF2, 29 differences between them of over 0.2 eV (0.87 on average) were 58% off, and 86% had the right sign. So rev-vdW-DF2 missed our pass mark (0.2 eV and 25%, with differences under 50% off and 85% right in sign). RPBE met it. Trends between faces are barely tested. No measured case had a halogen, a precursor or a large ligand, or was on Mo or a silicide.", "In all 26 whole reactions that were checked against tabulated enthalpies (of metal halides, carbonyls and RuO₄), all four methods put the way from the gaseous precursor to the film too far uphill, by a mean 1.6 to 1.9 eV a molecule (47% to 57% of the mean size). Their spread doesn't show this error, and how it's shared among the steps is unknown.", "A random 162 steps were searched again on PET-MAD alone, about three times as hard and from another seed. In rev-vdW-DF2 its top was over 0.1 eV lower (about 14% of a typical barrier) in 24, and that much higher in 11. Only 10 of the lower ones were converged saddles that lead to the products, and those were at most 0.5 eV lower.", "As a test of the program alone, VASP made r²SCAN+rVV10 single points on the same structures for 1099 steps of smaller fragments without spin. Its barriers differed from our DFT code's by a mean 0.004 eV (0.6% of their mean size), and by at most 0.03."], "outcome": "The top is a saddle that was converged on DFT's forces, with a negative curvature along its mode. DFT relaxations from its two sides gave the structures before and after it. Those could stop at 0.05 eV/Å, so either may be a shelf and no true minimum.", "top_above_the_reactants_eV": {"rev-vdW-DF2": 1.42, "r²SCAN+rVV10": 1.66, "optB88-vdW": 1.47, "RPBE": 1.29, "range": "0.37 eV, 25% of their mean size (0.24 eV without RPBE)"}, "reaction_energy_eV": {"rev-vdW-DF2": 0.31, "r²SCAN+rVV10": 0.34, "optB88-vdW": 0.24, "signs": "agree"}, "rates": {"about": "By transition-state theory, at kT/h over the highest in free energy of the top and the two sides, with no tunnelling, diffusion or count of equivalent paths. Where two fragments meet, a constant is per site, and is to be multiplied by both coverages. The adsorbate's atoms vibrate harmonically on a rigid slab, with imaginary modes and those under 50 cm⁻¹ raised to that, which understates the entropy of what is loosely bound.", "°C": [200, 300, 400], "forward": {"rev-vdW-DF2_zero_point_change_to_the_top_eV": -0.05, "rev-vdW-DF2_prefactor_over_the_top_at_300_°C_per_s": "1.3e+13", "log10_rate_constant_per_s": {"rev-vdW-DF2": [-1.5, 1.1, 2.9], "r²SCAN+rVV10": [-4.1, -1.1, 1.1], "optB88-vdW": [-2.0, 0.7, 2.6], "RPBE": [-0.1, 2.2, 3.9], "range": [4.0, 3.3, 2.8], "range_without_RPBE": [2.6, 2.2, 1.8]}}, "backward": {"rev-vdW-DF2_zero_point_change_to_the_top_eV": -0.15, "rev-vdW-DF2_prefactor_over_the_top_at_300_°C_per_s": "8.1e+13", "log10_rate_constant_per_s": {"rev-vdW-DF2": [3.6, 5.5, 6.8], "r²SCAN+rVV10": [1.3, 3.6, 5.2], "optB88-vdW": [2.4, 4.5, 6.0], "RPBE": [9.1, 10.0, 10.7], "range": [7.8, 6.4, 5.5], "range_without_RPBE": [2.3, 1.9, 1.6]}}}, "in_rev-vdW-DF2": {"apart": {"Ni(iPr-amd)*": "Ni to 3 Ni and 3 Si; N to 1 Ni; N to 1 Si", "H*": "H to 1 Si", "Ni*": "Ni to 4 Ni and 3 Si", "HiPr-amd*": "C to 1 Si; N to 1 Si; N to 1 Ni"}, "along_the_path": {"before": {"eV_against_the_top_on_the_structures_mesh": -1.13, "parting_Ni1–N7_Å": 2.04, "forming_N7–H29_Å": 2.72, "bonded": "Ni to 3 Ni and 3 Si; N to 1 Ni; N to 1 Si; H to 2 Ni"}, "top": {"eV_against_the_top_on_the_structures_mesh": 0.0, "parting_Ni1–N7_Å": 3.4, "forming_N7–H29_Å": 1.4, "bonded": "Ni to 3 Ni and 4 Si; N to 1 Ni; N to 1 Si; H to 2 Ni"}, "after": {"eV_against_the_top_on_the_structures_mesh": -0.52, "parting_Ni1–N7_Å": 4.21, "forming_N7–H29_Å": 1.04, "bonded": "Ni to 4 Ni and 3 Si; N to 1 Si"}}, "at_the_top": {"bonds_to_the_slab_Å": {"Ni1–Si(s)": [2.21, 2.23, 2.27, 2.8], "Ni1–Ni(s)": [2.49, 2.52, 2.63], "N7–Ni(s)": [2.12], "N18–Si(s)": [1.86], "H29–Ni(s)": [1.73, 1.78]}, "own_bonds_Å": {"C2–C6": 1.5, "C6–N7": 1.34, "N7–C8": 1.49, "C8–C10": 1.53, "C8–C14": 1.53, "C6–N18": 1.35, "N18–C19": 1.49, "C19–C21": 1.53, "C19–C25": 1.53}, "bader_charge_e": -0.84, "bader_charges_e": {"Ni1": -0.36, "C2": 0.03, "C6": 0.99, "N7": -1.07, "C8": 0.33, "C10": 0.02, "C14": 0.02, "N18": -1.38, "C19": 0.31, "C21": 0.01, "C25": 0.02}, "work_function_eV": {"clean": 5.02, "with_it": 3.9}, "d_band_centre_of_the_bonded_atoms_when_clean_eV": -2.02, "largest_move_of_a_slab_atom_Å": 0.72, "wavenumbers_cm-1": "963i 44 53 62 77 93 123 144 159 162 181 192 195 200 208 210 220 232 254 274 317 324 381 407 414 429 479 570 589 688 754 804 841 886 903 906 914 933 934 988 1007 1044 1072 1115 1117 1123 1131 1154 1180 1302 1307 1311 1341 1346 1351 1359 1370 1373 1407 1422 1426 1431 1433 1438 1443 1449 1450 1461 1461 1491 2847 2899 2927 2939 2943 2946 2972 2992 3002 3007 3009 3010 3015 3021 3031 3066 3124", "structure_Å": "Ni1 0.00 0.00 0.40; C2 1.10 2.23 4.33; H3 2.10 2.52 4.66; H4 0.37 2.82 4.88; H5 0.94 1.17 4.59; C6 0.93 2.40 2.84; N7 -0.25 2.79 2.33; C8 -1.42 3.26 3.12; H9 -2.13 3.55 2.33; C10 -1.18 4.54 3.91; H11 -0.63 5.27 3.30; H12 -2.16 4.99 4.16; H13 -0.64 4.41 4.86; C14 -2.10 2.13 3.89; H15 -2.25 1.26 3.22; H16 -3.09 2.47 4.22; H17 -1.54 1.80 4.77; N18 1.93 2.11 1.99; C19 3.28 1.66 2.46; H20 3.75 1.32 1.52; C21 4.13 2.81 2.98; H22 4.14 3.64 2.25; H23 3.77 3.22 3.93; H24 5.17 2.47 3.12; C25 3.29 0.41 3.35; H26 2.52 -0.30 3.04; H27 3.17 0.63 4.42; H28 4.27 -0.08 3.23; H29 -0.01 3.69 1.29; Si(s) -0.86 0.72 -1.53; Ni(s) 1.47 0.54 -1.54; Ni(s) 0.14 -1.77 -1.53; Si(s) -1.66 -1.41 0.06; Si(s) 1.64 2.26 0.16; Si(s) 1.86 -1.25 0.08; Ni(s) -0.65 2.43 0.28; Ni(s) 0.63 4.61 -0.10"}}, "notes": ["Whatever has over nine atoms other than H is in a wider cell than the rest. Each energy is taken against its own cell's clean slab."], "run_times": ["a search for a fragment's poses with the learned potential PET-MAD (148 atoms): 2,400 s on 16 vCPUs (Intel Xeon).", "a search for a step's saddles with the learned potential PET-MAD (149 atoms): 3,995 s on 16 vCPUs (Intel Xeon).", "rev-vdW-DF2 search for a saddle and its ends in our DFT code, with the learned potential PET-MAD choosing the steps (149 atoms): 2,624 s on 16 vCPUs (Intel Xeon).", "rev-vdW-DF2 relaxation of a slab in our DFT code (120 atoms): 128 s on 16 vCPUs (Intel Xeon).", "rev-vdW-DF2 single point on a slab in our DFT code, with a search for lower electronic states, 3 runs (120 to 149 atoms): 95 to 894 s each on 16 vCPUs (AMD EPYC, Intel Xeon).", "r²SCAN+rVV10 single point on a slab in our DFT code, with a search for lower electronic states, 2 runs (120 to 149 atoms): 472 to 851 s each on 16 vCPUs (Intel Xeon).", "optB88-vdW single point on a slab in our DFT code, with a search for lower electronic states, 2 runs (120 to 149 atoms): 88 to 124 s each on 16 vCPUs (AMD EPYC).", "RPBE single point on a slab in our DFT code, with a search for lower electronic states, 2 runs (120 to 149 atoms): 119 to 154 s each on 16 vCPUs (Intel Xeon).", "searches for saddles and their ends with a learned potential, and not DFT (149 atoms): 47 s on one shared H100.", "rev-vdW-DF2 force constants of an adsorbate by finite differences in our DFT code, 5 runs (149 atoms): 1,212 to 2,779 s each on 16 vCPUs (AMD EPYC, Intel Xeon)."]}